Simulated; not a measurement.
{"series": "CH2C(C)O* → CH2* + CCO*, on the clean faces of conductors", "what_changes": "the face", "about": "These values are gathered from the members' own records, and the series may have further members that aren't given here. A pair of members is compared in the methods that have both. The methods disagree on it if two put it in opposite orders, each by more than any stated margin, and it's otherwise too close to tell if one is within that margin. Signs are counted likewise. A percentage is null where the mean size is within the margin. Agreement between methods doesn't show that they're right.", "quantities": [{"quantity": "the reaction's energy, in eV", "methods_and_checks": ["Plane-wave PAW DFT. rev-vdW-DF2 made the structures and vibrations, from starts that learned potentials proposed, and r²SCAN+rVV10, optB88-vdW and RPBE are single points on those structures. optB88-vdW is close kin to rev-vdW-DF2, so their agreement shows little, and RPBE has no dispersion, so it binds large fragments too weakly. A star marks what is adsorbed. Each fragment is alone in its cell on a clean face, where a film that grows is crowded and rough. Energies are electronic, with no zero-point energy unless they say so. Against 9 binding energies of H, O and small molecules on Ru, Rh and Ir, derived from measurements, the mean absolute error was 0.33 eV (29% of the mean size) in rev-vdW-DF2, 0.49 (43%) in r²SCAN+rVV10, 0.33 (29%) in optB88-vdW and 0.29 (25%) in RPBE. In rev-vdW-DF2, all of them were too strong. RPBE's error is mostly that of NH₃ and two alkanes, which it binds too weakly or not at all. In rev-vdW-DF2, 7 differences between them of over 0.2 eV (0.61 on average) were 25% off, and 100% had the right sign. So rev-vdW-DF2 missed our pass mark (0.2 eV and 25%, with differences under 50% off and 85% right in sign). Trends between faces are barely tested. No measured case had a halogen, a precursor or a large ligand, or was on Mo or a compound."], "members": [{"member": "Ru(0001)", "rev-vdW-DF2": -0.27, "r²SCAN+rVV10": -0.24, "optB88-vdW": -0.24, "RPBE": -0.49}, {"member": "Ru(10-11)", "rev-vdW-DF2": -0.26, "r²SCAN+rVV10": -0.2, "optB88-vdW": -0.26, "RPBE": -0.56}], "agreement": {"margin": 0.05, "all methods but RPBE": {"on_each_member's_sign": {"agree": 2, "disagree": 0}, "on_each_pair's_order": {"agree": 0, "disagree": 0, "too_close_to_tell": 1}}, "all methods": {"on_each_member's_sign": {"agree": 2, "disagree": 0}, "on_each_pair's_order": {"agree": 0, "disagree": 0, "too_close_to_tell": 1}}, "r²SCAN+rVV10 against rev-vdW-DF2": {"on_each_member's_sign": {"agree": 2, "disagree": 0}, "on_each_pair's_order": {"agree": 0, "disagree": 0, "too_close_to_tell": 1}, "mean_difference": 0.045, "mean_absolute_difference_as_percent_of_the_mean_size": 17.0, "mean_absolute_difference_in_changes_between_members_as_percent_of_their_mean_size": null}, "optB88-vdW against rev-vdW-DF2": {"on_each_member's_sign": {"agree": 2, "disagree": 0}, "on_each_pair's_order": {"agree": 0, "disagree": 0, "too_close_to_tell": 1}, "mean_difference": 0.015, "mean_absolute_difference_as_percent_of_the_mean_size": 5.7, "mean_absolute_difference_in_changes_between_members_as_percent_of_their_mean_size": null}, "RPBE against rev-vdW-DF2": {"on_each_member's_sign": {"agree": 2, "disagree": 0}, "on_each_pair's_order": {"agree": 0, "disagree": 0, "too_close_to_tell": 1}, "mean_difference": -0.26, "mean_absolute_difference_as_percent_of_the_mean_size": 98.1, "mean_absolute_difference_in_changes_between_members_as_percent_of_their_mean_size": null}}}, {"quantity": "the barrier, as the rise from the reactants to the highest of them, the top and the products, in eV", "methods_and_checks": ["Plane-wave PAW DFT. rev-vdW-DF2 made the structures and vibrations, from starts that learned potentials proposed, and r²SCAN+rVV10, optB88-vdW and RPBE are single points on those structures. optB88-vdW is close kin to rev-vdW-DF2, so their agreement shows little, and RPBE has no dispersion, so it binds large fragments too weakly. A star marks what is adsorbed. Each fragment is alone in its cell on a clean face, where a film that grows is crowded and rough. Energies are electronic, with no zero-point energy unless they say so. Against 15 barriers of small molecules on Ru, Rh, Ir and NiAl, derived from measurements (three are those of functionals that match molecular beams, one of them RPBE), the mean absolute error was 0.41 eV (46% of the mean size) in rev-vdW-DF2, 0.50 (55%) in r²SCAN+rVV10, 0.35 (39%) in optB88-vdW and 0.16 (18%) in RPBE. On average rev-vdW-DF2 put the 7 from the gas 0.56 eV (77%) too low, the 5 splittings on the surface 0.29 eV (31%) too low and the 3 recombinations 0.28 eV (22%) too high. In rev-vdW-DF2, 29 differences between them of over 0.2 eV (0.87 on average) were 58% off, and 86% had the right sign. So rev-vdW-DF2 missed our pass mark (0.2 eV and 25%, with differences under 50% off and 85% right in sign). RPBE met it. Trends between faces are barely tested. No measured case had a halogen, a precursor or a large ligand, or was on Mo or a silicide."], "members": [{"member": "Ru(0001)", "rev-vdW-DF2": 0.54, "r²SCAN+rVV10": 0.63, "optB88-vdW": 0.61, "RPBE": 0.41}, {"member": "Ru(10-11)", "rev-vdW-DF2": 0.67, "r²SCAN+rVV10": 0.8, "optB88-vdW": 0.69, "RPBE": 0.44}], "agreement": {"margin": 0.05, "all methods but RPBE": {"on_each_member's_sign": {"agree": 2, "disagree": 0}, "on_each_pair's_order": {"agree": 1, "disagree": 0}}, "all methods": {"on_each_member's_sign": {"agree": 2, "disagree": 0}, "on_each_pair's_order": {"agree": 0, "disagree": 0, "too_close_to_tell": 1}}, "r²SCAN+rVV10 against rev-vdW-DF2": {"on_each_member's_sign": {"agree": 2, "disagree": 0}, "on_each_pair's_order": {"agree": 1, "disagree": 0}, "mean_difference": 0.11, "mean_absolute_difference_as_percent_of_the_mean_size": 18.2, "mean_absolute_difference_in_changes_between_members_as_percent_of_their_mean_size": 30.8}, "optB88-vdW against rev-vdW-DF2": {"on_each_member's_sign": {"agree": 2, "disagree": 0}, "on_each_pair's_order": {"agree": 1, "disagree": 0}, "mean_difference": 0.045, "mean_absolute_difference_as_percent_of_the_mean_size": 7.4, "mean_absolute_difference_in_changes_between_members_as_percent_of_their_mean_size": 38.5}, "RPBE against rev-vdW-DF2": {"on_each_member's_sign": {"agree": 2, "disagree": 0}, "on_each_pair's_order": {"agree": 0, "disagree": 0, "too_close_to_tell": 1}, "mean_difference": -0.18, "mean_absolute_difference_as_percent_of_the_mean_size": 29.8, "mean_absolute_difference_in_changes_between_members_as_percent_of_their_mean_size": 76.9}}}]}